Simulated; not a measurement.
{"material": "amorphous Ti₀.₈Y₀.₂O₁.₉ on monolayer WSe₂", "family": "amorphous insulators on monolayer channels", "design": {"channel": "WSe2", "host": "Ti", "guest": "Y", "share": 0.2, "nitrogen": 0}, "what": "one periodic stack of amorphous Ti₀.₈Y₀.₂O₁.₉ and monolayer WSe₂, with two interfaces", "formula": "Ti32W12Y8H8O80Se24", "method": "A stack is periodic, with one perfect trigonal prismatic sheet of 12 formula units between the two faces of a film of the insulator. The film was melted and quenched alone by the learned potential PET-MAD, with every mass set to 25 u, and four hydrogens on each face, which extra anions balance (two H₂O in an oxide). Restraints kept it within 21 Å, the anions apart, and each hydrogen on an anion near its face. That potential, with D3's dispersion, laid the sheet on the film and set the stack's height. Then r²SCAN+rVV10 relaxed its atoms for up to about eight steps at Γ, and r²SCAN at one other k-point lined up the sheet and the film's middle by the potentials at their atoms. The insulator's edges are medians over 6 cells of the glass alone, which PET-MAD quenched and r²SCAN relaxed. They are from PBE0 with 1/ε∞ of exact exchange, in one snapshot of PET-MAD's zero-point and 300 K vibrations. The sheet is cut from the 2H crystal, as r²SCAN+rVV10 relaxes that. Its edges are the free sheet's in HSE06, each moved as spin–orbit coupling moves r²SCAN's. The code is our DFT code, but for the crystal, the spin–orbit shifts and the glass's ε∞, which are VASP's.", "check_against_measurements": {"summary": "This method failed its check, against 20 barriers for holes by photoemission on MoS₂ and WS₂ of one or more layers. A change of insulator was 1.31 eV off (root mean square), where 0.5 was allowed and predicting no change gives 1.28. The values were 1.0 eV off, and the worst, one each of TiO₂ and ZnO, 2.5 eV. Three changes of channel on silica were 0.95 eV off, against 0.57. Six conduction edges by internal photoemission were from 0.4 eV too low to 1.4 eV too high. These figures are from before hydrogen was tethered to the anions in the melt. The channel's gap, which the barrier for electrons subtracts, is unchecked, as are the density, the permittivity and the bonds.", "properties": {}}, "caveats": ["The barriers rest on the dipoles of the film's faces, which the potential and the assumed amount of hydrogen set, and the standard errors leave that out. The potential feels no long-range field, and nothing keeps a film unpolarised. So a stack's barriers are for the film's middle, between faces whose own can differ by 2 eV. An insulator that is grown on a sheet may meet it quite differently, and its screening of the sheet's gap isn't included.", "A stack has a gap if r²SCAN gives it over 0.3 eV at its one k-point. The others are averaged in, and the mean is unsound if they are the majority.", "By our own rule, a cell is partly crystallised if its cations' strongest Bragg peak is over half a perfect crystal's. Glassy ones have 0.15 to 0.4 of it, and some lie between.", "The hybrid's gaps of these glasses can miss those of real films by about 2 eV either way. Silica's is 9.9 eV against a measured 8.9 (Afanas'ev and Stesmans, 2000).", "The quick quench leaves defects in some films, such as molecules of water, or silicon with under four anions."], "this_stack": {"electron_barrier_ev": 0.497, "hole_barrier_ev": 2.663, "r2scan_gap_at_one_k_point_ev": 1.77}, "mean_of_all_stacks": {"electron_barrier_ev": 0.251, "hole_barrier_ev": 2.912, "percent_with_a_gap": 100.0}, "partly_crystallised": false, "strongest_bragg_peak_of_the_cations": 0.32, "closest_pair_across_without_hydrogen": {"atoms": "Se–O", "angstrom": 2.91}, "hydrogens_on_no_anion": 0, "oxygens_with_two_or_more_hydrogens": 2, "quench_ps": 14.7, "structure_from_learned_potential": {"lattice_angstrom": [[11.424, 0.0, 0.0], [-5.712, 9.894, 0.0], [0.0, 0.0, 22.999]], "sites_fractional": [["W", 0.1756, 0.6572, 0.0689], ["Se", 0.8416, 0.3236, 0.9958], ["Se", 0.8412, 0.3249, 0.1408], ["W", 0.3406, 0.9892, 0.0687], ["Se", 0.0095, 0.6576, 0.9961], ["Se", 0.0078, 0.6569, 0.1398], ["W", 0.1744, 0.1576, 0.0685], ["Se", 0.8417, 0.8247, 0.996], ["Se", 0.8407, 0.8228, 0.1405], ["W", 0.3415, 0.491, 0.0684], ["Se", 0.0075, 0.1572, 0.9964], ["Se", 0.008, 0.1574, 0.1409], ["W", 0.5092, 0.824, 0.0699], ["Se", 0.1745, 0.4906, 0.9963], ["Se", 0.1747, 0.4903, 0.141], ["W", 0.5071, 0.324, 0.067], ["Se", 0.1749, 0.9905, 0.9965], ["Se", 0.1739, 0.9905, 0.1408], ["W", 0.6741, 0.6578, 0.0677], ["Se", 0.34, 0.3238, 0.9955], ["Se", 0.3419, 0.3242, 0.1401], ["W", 0.841, 0.9905, 0.0689], ["Se", 0.5076, 0.6583, 0.996], ["Se", 0.5084, 0.6563, 0.1413], ["W", 0.6757, 0.1573, 0.0684], ["Se", 0.344, 0.8235, 0.9981], ["Se", 0.3409, 0.8236, 0.1417], ["W", 0.8414, 0.4904, 0.0676], ["Se", 0.5075, 0.1556, 0.996], ["Se", 0.5076, 0.1569, 0.1392], ["W", 0.0077, 0.8237, 0.0683], ["Se", 0.675, 0.491, 0.995], ["Se", 0.6732, 0.4901, 0.1385], ["W", 0.0077, 0.3239, 0.0687], ["Se", 0.6745, 0.9899, 0.9966], ["Se", 0.6757, 0.992, 0.1416], ["O", 0.5704, 0.8934, 0.7119], ["Ti", 0.5448, 0.3234, 0.5049], ["O", 0.3172, 0.2824, 0.7908], ["Ti", 0.0246, 0.0038, 0.5508], ["Ti", 0.6509, 0.1199, 0.7831], ["O", 0.2537, 0.3044, 0.6139], ["Ti", 0.5483, 0.0106, 0.6552], ["O", 0.1054, 0.3582, 0.4261], ["O", 0.4862, 0.6342, 0.6264], ["O", 0.3658, 0.952, 0.6605], ["Ti", 0.4656, 0.6186, 0.3622], ["Ti", 0.2043, 0.8083, 0.6789], ["O", 0.5627, 0.1161, 0.5876], ["O", 0.8797, 0.9904, 0.3944], ["Ti", 0.3727, 0.6763, 0.5947], ["O", 0.6627, 0.2365, 0.3192], ["O", 0.0619, 0.6556, 0.6409], ["Y", 0.8893, 0.1469, 0.4648], ["O", 0.9329, 0.2782, 0.5438], ["O", 0.9935, 0.2159, 0.3303], ["O", 0.9546, 0.8346, 0.5771], ["O", 0.3935, 0.7642, 0.806], ["O", 0.8877, 0.7472, 0.7876], ["O", 0.0232, 0.5952, 0.4986], ["O", 0.1973, 0.1918, 0.3858], ["Ti", 0.5831, 0.1947, 0.3964], ["O", 0.6011, 0.6863, 0.429], ["O", 0.5829, 0.7677, 0.3166], ["Ti", 0.117, 0.5016, 0.6732], ["O", 0.3556, 0.2553, 0.4843], ["Ti", 0.3155, 0.8881, 0.8136], ["O", 0.8559, 0.9435, 0.5037], ["Y", 0.0428, 0.9534, 0.7525], ["Ti", 0.9327, 0.7184, 0.6339], ["O", 0.6261, 0.709, 0.7726], ["O", 0.0193, 0.3115, 0.6541], ["O", 0.8278, 0.5348, 0.2524], ["Ti", 0.6919, 0.8918, 0.7628], ["O", 0.2972, 0.4732, 0.3291], ["O", 0.375, 0.6509, 0.5133], ["Y", 0.511, 0.2929, 0.7594], ["O", 0.7977, 0.2307, 0.4033], ["O", 0.4701, 0.0559, 0.8077], ["O", 0.3871, 0.904, 0.2964], ["O", 0.3741, 0.47, 0.4343], ["O", 0.7085, 0.452, 0.7175], ["O", 0.3291, 0.1807, 0.6909], ["O", 0.081, 0.8731, 0.6765], ["Ti", 0.2279, 0.2908, 0.4506], ["Ti", 0.5159, 0.9953, 0.5261], ["Y", 0.6034, 0.5133, 0.6282], ["O", 0.8501, 0.9582, 0.724], ["O", 0.7818, 0.6879, 0.6781], ["Y", 0.222, 0.6883, 0.452], ["Y", 0.3835, 0.3121, 0.3248], ["Ti", 0.8119, 0.2104, 0.3286], ["O", 0.0803, 0.716, 0.2848], ["O", 0.486, 0.8653, 0.5874], ["O", 0.5638, 0.5104, 0.5283], ["O", 0.8279, 0.1896, 0.7349], ["Ti", 0.3219, 0.1917, 0.6117], ["Y", 0.2808, 0.0272, 0.4561], ["O", 0.8147, 0.5751, 0.5858], ["O", 0.7334, 0.3585, 0.5214], ["O", 0.0818, 0.1617, 0.7227], ["Ti", 0.2631, 0.3025, 0.7223], ["Ti", 0.885, 0.8532, 0.4452], ["O", 0.1969, 0.7946, 0.7565], ["O", 0.9933, 0.0972, 0.608], ["O", 0.5338, 0.3068, 0.26], ["O", 0.2062, 0.9951, 0.8167], ["O", 0.1084, 0.5618, 0.37], ["O", 0.1561, 0.9895, 0.3138], ["O", 0.5956, 0.1558, 0.7075], ["O", 0.5071, 0.1493, 0.481], ["O", 0.5382, 0.0127, 0.3988], ["O", 0.0574, 0.9347, 0.4645], ["O", 0.6143, 0.3889, 0.4293], ["Ti", 0.7128, 0.5747, 0.3926], ["O", 0.8102, 0.7566, 0.3634], ["Ti", 0.737, 0.6252, 0.7586], ["O", 0.9516, 0.3913, 0.2976], ["O", 0.2068, 0.8421, 0.396], ["O", 0.4218, 0.1619, 0.3728], ["Ti", 0.765, 0.2234, 0.5781], ["Ti", 0.1136, 0.4023, 0.3502], ["O", 0.2898, 0.6847, 0.6687], ["Ti", 0.9104, 0.1288, 0.684], ["Ti", 0.7839, 0.8957, 0.329], ["O", 0.3979, 0.7311, 0.3861], ["O", 0.225, 0.4567, 0.7207], ["Ti", 0.8059, 0.3554, 0.7152], ["Ti", 0.8553, 0.5443, 0.5121], ["O", 0.7079, 0.0187, 0.3169], ["Ti", 0.4898, 0.5902, 0.4869], ["O", 0.3395, 0.8868, 0.497], ["O", 0.7141, 0.291, 0.7983], ["O", 0.2042, 0.2208, 0.2675], ["O", 0.4661, 0.4542, 0.7077], ["Ti", 0.0949, 0.3037, 0.5834], ["Y", 0.4269, 0.6338, 0.7249], ["Ti", 0.0794, 0.103, 0.3122], ["O", 0.9133, 0.9682, 0.2764], ["O", 0.6922, 0.0708, 0.5083], ["O", 0.8013, 0.344, 0.6362], ["Ti", 0.9745, 0.5555, 0.3216], ["O", 0.9824, 0.4755, 0.7252], ["O", 0.8371, 0.5334, 0.3675], ["O", 0.0999, 0.2017, 0.5092], ["O", 0.6981, 0.0002, 0.8202], ["O", 0.4975, 0.3025, 0.5893], ["O", 0.5599, 0.519, 0.3422], ["O", 0.6241, 0.4849, 0.8166], ["O", 0.8135, 0.6587, 0.4646], ["Ti", 0.5099, 0.8945, 0.3414], ["O", 0.2429, 0.8225, 0.8847], ["Ti", 0.2122, 0.87, 0.3197], ["O", 0.1867, 0.4967, 0.5921], ["O", 0.7534, 0.0898, 0.6313], ["O", 0.2119, 0.0529, 0.5616], ["H", 0.8345, 0.6216, 0.2465], ["H", 0.5893, 0.2684, 0.2836], ["H", 0.7326, 0.4701, 0.2585], ["H", 0.5061, 0.2562, 0.2239], ["H", 0.5758, 0.5099, 0.8434], ["H", 0.4122, 0.743, 0.8443], ["H", 0.2574, 0.091, 0.8255], ["H", 0.1865, 0.8577, 0.898]]}, "structure_after_r2scan": {"lattice_angstrom": [[11.424, 0.0, 0.0], [-5.712, 9.894, 0.0], [0.0, 0.0, 22.999]], "sites_fractional": [["W", 0.1819, 0.6196, 0.0672], ["Se", 0.8479, 0.2853, 0.9939], ["Se", 0.8478, 0.287, 0.1396], ["W", 0.3479, 0.9516, 0.0674], ["Se", 0.0162, 0.6204, 0.9939], ["Se", 0.0145, 0.6182, 0.1393], ["W", 0.1803, 0.1201, 0.0674], ["Se", 0.8487, 0.7871, 0.9943], ["Se", 0.8471, 0.7848, 0.1398], ["W", 0.348, 0.453, 0.0668], ["Se", 0.0138, 0.1192, 0.9945], ["Se", 0.0143, 0.12, 0.1403], ["W", 0.5154, 0.7862, 0.0683], ["Se", 0.1809, 0.4528, 0.9944], ["Se", 0.1814, 0.4525, 0.1399], ["W", 0.5134, 0.2849, 0.0654], ["Se", 0.1808, 0.9533, 0.9958], ["Se", 0.1808, 0.9527, 0.1401], ["W", 0.681, 0.6198, 0.0661], ["Se", 0.3462, 0.2858, 0.9937], ["Se", 0.3482, 0.2864, 0.1388], ["W", 0.8483, 0.9531, 0.0676], ["Se", 0.5142, 0.6205, 0.9943], ["Se", 0.515, 0.6183, 0.14], ["W", 0.6817, 0.1196, 0.067], ["Se", 0.3503, 0.7854, 0.9956], ["Se", 0.3477, 0.7856, 0.1407], ["W", 0.8488, 0.4529, 0.0659], ["Se", 0.5138, 0.117, 0.9938], ["Se", 0.5144, 0.1195, 0.1391], ["W", 0.014, 0.7851, 0.0673], ["Se", 0.6813, 0.4529, 0.9931], ["Se", 0.6803, 0.4517, 0.1367], ["W", 0.0142, 0.2858, 0.0671], ["Se", 0.6814, 0.9522, 0.9949], ["Se", 0.6823, 0.954, 0.1405], ["O", 0.5718, 0.901, 0.7107], ["Ti", 0.5376, 0.3321, 0.5058], ["O", 0.3163, 0.2909, 0.7924], ["Ti", 0.0247, 0.0148, 0.5511], ["Ti", 0.6504, 0.131, 0.7836], ["O", 0.2529, 0.317, 0.6129], ["Ti", 0.5502, 0.0208, 0.6558], ["O", 0.1, 0.3667, 0.4256], ["O", 0.4824, 0.6445, 0.6263], ["O", 0.3656, 0.9609, 0.6649], ["Ti", 0.4619, 0.6277, 0.3629], ["Ti", 0.2023, 0.8186, 0.6809], ["O", 0.5599, 0.1265, 0.5887], ["O", 0.8769, 0.0018, 0.3945], ["Ti", 0.3691, 0.6882, 0.5955], ["O", 0.6611, 0.2492, 0.32], ["O", 0.0603, 0.6666, 0.6406], ["Y", 0.8859, 0.1572, 0.4655], ["O", 0.9297, 0.2877, 0.5446], ["O", 0.9893, 0.2262, 0.3296], ["O", 0.9563, 0.8462, 0.5772], ["O", 0.3947, 0.7756, 0.8033], ["O", 0.8855, 0.7588, 0.7879], ["O", 0.0164, 0.6036, 0.4978], ["O", 0.1935, 0.2037, 0.3848], ["Ti", 0.5843, 0.2073, 0.3971], ["O", 0.5967, 0.696, 0.4299], ["O", 0.5783, 0.7768, 0.3177], ["Ti", 0.116, 0.5104, 0.675], ["O", 0.3544, 0.2674, 0.4828], ["Ti", 0.3148, 0.8992, 0.8129], ["O", 0.8556, 0.9563, 0.5042], ["Y", 0.0417, 0.9649, 0.7532], ["Ti", 0.9321, 0.7277, 0.6339], ["O", 0.6242, 0.7182, 0.7725], ["O", 0.0185, 0.3217, 0.6548], ["O", 0.8245, 0.5493, 0.2538], ["Ti", 0.6908, 0.901, 0.7629], ["O", 0.2941, 0.4838, 0.3297], ["O", 0.3724, 0.6654, 0.514], ["Y", 0.5094, 0.3018, 0.7608], ["O", 0.7941, 0.2403, 0.4036], ["O", 0.4689, 0.0677, 0.8063], ["O", 0.385, 0.9149, 0.2962], ["O", 0.3677, 0.4829, 0.4362], ["O", 0.706, 0.4611, 0.7178], ["O", 0.3282, 0.1924, 0.6916], ["O", 0.0789, 0.8831, 0.6774], ["Ti", 0.2231, 0.3018, 0.45], ["Ti", 0.5125, 0.0064, 0.5268], ["Y", 0.6001, 0.525, 0.6287], ["O", 0.8496, 0.9696, 0.7239], ["O", 0.7802, 0.6969, 0.6784], ["Y", 0.2181, 0.6989, 0.4521], ["Y", 0.3793, 0.3203, 0.323], ["Ti", 0.8092, 0.2203, 0.3285], ["O", 0.0767, 0.7273, 0.2846], ["O", 0.4827, 0.8769, 0.5886], ["O", 0.56, 0.521, 0.5292], ["O", 0.8271, 0.2004, 0.7353], ["Ti", 0.3194, 0.2035, 0.6125], ["Y", 0.2804, 0.0392, 0.4539], ["O", 0.8119, 0.5855, 0.5851], ["O", 0.73, 0.3642, 0.5247], ["O", 0.0812, 0.1715, 0.7228], ["Ti", 0.2621, 0.3122, 0.7245], ["Ti", 0.8838, 0.8665, 0.4453], ["O", 0.1901, 0.7979, 0.758], ["O", 0.9916, 0.1077, 0.6083], ["O", 0.5276, 0.3106, 0.2586], ["O", 0.2063, 0.0025, 0.8159], ["O", 0.1063, 0.5727, 0.3697], ["O", 0.1591, 0.0043, 0.3149], ["O", 0.5962, 0.1658, 0.708], ["O", 0.5045, 0.1602, 0.482], ["O", 0.5328, 0.024, 0.3991], ["O", 0.057, 0.9489, 0.4644], ["O", 0.6213, 0.4044, 0.4331], ["Ti", 0.712, 0.5874, 0.3938], ["O", 0.806, 0.7673, 0.3641], ["Ti", 0.7357, 0.6353, 0.759], ["O", 0.9476, 0.4022, 0.2982], ["O", 0.2045, 0.8524, 0.3953], ["O", 0.4231, 0.1796, 0.3744], ["Ti", 0.7612, 0.2393, 0.5779], ["Ti", 0.1098, 0.4133, 0.3495], ["O", 0.2869, 0.6934, 0.6698], ["Ti", 0.9068, 0.1372, 0.683], ["Ti", 0.7797, 0.9059, 0.3291], ["O", 0.3952, 0.7421, 0.3872], ["O", 0.2232, 0.4662, 0.7222], ["Ti", 0.8056, 0.3665, 0.7172], ["Ti", 0.8479, 0.5515, 0.5111], ["O", 0.7038, 0.0283, 0.318], ["Ti", 0.4862, 0.6022, 0.4883], ["O", 0.3364, 0.8984, 0.4966], ["O", 0.714, 0.3029, 0.7988], ["O", 0.1988, 0.2314, 0.267], ["O", 0.4635, 0.4644, 0.7079], ["Ti", 0.092, 0.3152, 0.5837], ["Y", 0.425, 0.6446, 0.7255], ["Ti", 0.0758, 0.1131, 0.3119], ["O", 0.9099, 0.9763, 0.2771], ["O", 0.6875, 0.0791, 0.508], ["O", 0.8017, 0.3544, 0.6378], ["Ti", 0.9708, 0.5667, 0.3215], ["O", 0.9829, 0.4867, 0.7265], ["O", 0.8398, 0.5483, 0.3703], ["O", 0.0979, 0.2124, 0.5091], ["O", 0.694, 0.0086, 0.8201], ["O", 0.4957, 0.3133, 0.5897], ["O", 0.5547, 0.5257, 0.3448], ["O", 0.623, 0.4947, 0.8165], ["O", 0.8112, 0.6733, 0.4654], ["Ti", 0.5051, 0.9037, 0.3421], ["O", 0.2584, 0.8381, 0.8859], ["Ti", 0.2099, 0.8803, 0.3188], ["O", 0.1843, 0.5066, 0.5926], ["O", 0.7503, 0.0991, 0.6321], ["O", 0.2117, 0.0655, 0.5619], ["H", 0.839, 0.6371, 0.2425], ["H", 0.5856, 0.2761, 0.2822], ["H", 0.7275, 0.4877, 0.2559], ["H", 0.4997, 0.2594, 0.2228], ["H", 0.5858, 0.5207, 0.8481], ["H", 0.4215, 0.7627, 0.8415], ["H", 0.2549, 0.0956, 0.8291], ["H", 0.1982, 0.8657, 0.9026]]}, "definitions": "The barrier for holes is the channel's valence edge less the insulator's, and that for electrons is the insulator's conduction edge less the channel's. By our own rule, the glass's valence edge passes over one filled level for every 20 anions, which in oxides usually puts it 0.2 to 0.7 eV under the highest, and with nitrogen can put it further. Its conduction edge passes over up to as many empty levels that are spread over fewer than ten atoms.", "run_times": ["r²SCAN and HSE06 on the channel in our DFT code, 2 runs (3 to 12 atoms): 24 to 45 s each on 16 vCPUs (AMD EPYC, Intel Xeon).", "melt, quench and vibrations of the glass with PET-MAD, 6 runs (116 atoms): 1,840 to 1,941 s each on 4 vCPUs (AMD EPYC).", "r²SCAN relaxation of the glass in our DFT code, 6 runs (116 atoms): 172 to 366 s each on 16 vCPUs (AMD EPYC).", "levels of the glass in our DFT code, once with HSE06 and twice with dielectric-dependent PBE0, 6 runs (116 atoms): 298 to 775 s each on 16 vCPUs (AMD EPYC, Intel Xeon).", "melt and quench of the film with PET-MAD, 16 runs (128 atoms): 1,199 to 2,497 s each on 4 vCPUs (AMD EPYC, Intel Xeon).", "relaxation of the sheet on the film with PET-MAD and D3, 16 runs (164 atoms): 363 to 885 s each on 4 vCPUs (AMD EPYC, Intel Xeon).", "r²SCAN+rVV10 relaxation of the stack in our DFT code, 16 runs (164 atoms): 93 to 292 s each on 16 vCPUs (AMD EPYC, Intel Xeon)."]}